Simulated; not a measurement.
{"material": "amorphous In₆₀Ge₂₆Sn₁₄ oxide", "family": "amorphous oxide semiconductors", "design": {"base": "In", "second": "Ge", "second_percent": 26, "third": "Sn", "third_percent": 14, "fourth": null, "fourth_percent": 0}, "nominal_atomic_percent": {"Ge": 9.63, "In": 22.22, "O": 62.96, "Sn": 5.19}, "method": "The learned potential PET-MAD-S 1.6 cooled 6 melts of about 99 atoms (starting temperature 3300 to 3800 K) at 73 to 83 K/ps, with its pressure corrected to DFT's, to 45% of their starting temperature, and then to 300 K in a few ps. r²SCAN+rVV10 then relaxed each glass's atoms and volume at 0 K. Springs kept the hot anions from pairing. So fast a quench leaves more disorder than a real glass has, and the composition may really crystallise or unmix. VASP then calculated the cells in r²SCAN+rVV10 at one k-point, without spin. A cell counts as relaxed if no force is over 0.15 eV/Å. A learned potential proposes how the ions follow a strain or a field, and directions in which it slides are pinned. That can leave one cell's modulus a fifth too high. The moduli are Voigt's averages, an upper bound. Neighbours are counted within 1.32 times the cation's usual distance to its three nearest anions, and their means are over the cations. The mean bond length averages each kind of bond's median. The formation energy is from the elements' crystals and molecules, whose runs had their own cutoff and k-meshes, with no correction. The electrons' responses are plain r²SCAN's. ε∞ is from our DFT code, by perturbation theory on a 3×3×3 mesh, with the cells as VASP had relaxed them. The ions' part of κ is VASP's, with Born charges from a finite field at one k-point. The spectrum is VASP's, of independent electrons on a 3×3×3 mesh, with the empty bands raised by HSE06's shift. Tauc's line is fitted where α is 30,000 to 200,000 per cm, and no gap is given where it ends well below the cells' lowest transitions. The index is at 633 nm, from our DFT code's ε∞, with that spectrum's dispersion.", "check_against_measurements": {"summary": "Against measurements on dense films and bulk glasses of oxides and oxynitrides, this method's mean error, and its root-mean-square error in a change, were: density 1% low and 5% (45 cases); Young's modulus 18% low and 21% (29 cases); index 1% high and 3% (34 cases); dielectric constant κ 3% low and 37% (76 cases); Tauc gap 13% low and 23% (31 cases, and 1 with no value). Over amorphous materials of all sorts, they were 1% high and 2% for 50 bond lengths, and 1% high and 13% for 53 coordination numbers. No formation energy or thermal conductivity was compared. Those cases had ε∞ from VASP's finite field at one k-point, so the index and κ with our DFT code's ε∞ haven't been compared with measurements.", "properties": {"density": {"bar": "met", "least_change_taken_as_resolved": "12%"}, "Young's modulus": {"bar": "missed, with an error in a change of 21% (23% among films), against a bar of 11% and 64% for predicting no change", "least_change_taken_as_resolved": "26%"}, "refractive index": {"bar": "missed, with an error in a change of 4.1% among films, against a bar of 3.5% and 19% for predicting no change", "least_change_taken_as_resolved": "7%"}, "dielectric constant κ": {"bar": "missed, with an error in a change of 37% (45% among films), against a bar of 15% and 90% for predicting no change", "least_change_taken_as_resolved": "57%"}, "mean bond length": {"bar": "missed, with an error in a change of 2.7% among films, against a bar of 2% and 22% for predicting no change", "least_change_taken_as_resolved": "4%"}, "mean coordination number": {"bar": "missed, with an error in a change of 13% (15% among films), against a bar of 10% and 69% for predicting no change", "least_change_taken_as_resolved": "17%"}}}, "density_g_per_cm3": {"mean": 6.31, "standard_error": 0.066, "cells": 6}, "youngs_modulus_gpa": {"mean": 109.078, "standard_error": 6.074, "cells": 6}, "refractive_index": {"mean": 2.068, "standard_error": 0.016, "cells": 4}, "static_dielectric_constant": {"mean": 13.86, "standard_error": 0.441, "cells": 4}, "mean_coordination": {"mean": 5.45, "standard_error": 0.044, "cells": 6}, "mean_bond_length_angstrom": {"mean": 2.065, "standard_error": 0.003, "cells": 6}, "formation_energy_ev_per_atom": {"mean": -1.787, "standard_error": 0.004, "cells": 6}, "reuss_lower_bound_on_youngs_modulus_gpa": 100.166, "neighbours": {"Ge": {"O": {"number": 4.614, "median_distance_angstrom": 1.794}}, "In": {"O": {"number": 5.72, "median_distance_angstrom": 2.16}}, "O": {"Ge": {"number": 0.703, "median_distance_angstrom": 1.794}, "In": {"number": 2.019, "median_distance_angstrom": 2.16}, "Sn": {"number": 0.484, "median_distance_angstrom": 2.063}}, "Sn": {"O": {"number": 5.839, "median_distance_angstrom": 2.063}}}, "notes_on_the_results": {"remarks": ["HSE06's highest filled and lowest empty levels at Γ, which may be a defect's, lie 2.44, 2.55, 2.51, 2.50 eV apart in the cells. It puts the six levels on each side of the gap 1.14 eV further apart, on average, than r²SCAN does.", "No Tauc gap is given, since the fitted line ends below the cells' lowest transitions.", "The cells' own indices are 2.080, 2.107, 2.045, 2.040, and those cells' mean density is 6.245 g/cm³."]}, "run_times": ["r²SCAN response to a field in our DFT code, 4 runs (97 to 100 atoms): 25 to 31 s each on one H100."]}